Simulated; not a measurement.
{"formula": "MgCrO(PO4)", "space_group": "C2/c", "property": "magnetic ordering temperature, exchange couplings and magnons", "method": {"name": "r²SCAN+U (U = 1 eV on Cr) fit to collinear orders' energies, with a classical Monte Carlo", "program": "The DFT code and UppASD 6.0.2", "known_error": "On oxides and fluorides with a U it was mostly too low, and came within a quarter of the measured ordering temperature for 7 of 9 in our first test but only 1 of 11 in a second, where it gave 0.1 to 2 times the measured one, and it was far too high for a ferromagnetic iodide."}, "notes": ["The couplings are from the energies of collinear orders, with the relaxed crystal held. 16 runs were made, in cells of up to 32 atoms. The k-meshes have 30 to 63 points.", "The magnons are from linear spin-wave theory without anisotropy.", "The Curie–Weiss temperature is much rougher than an ordering temperature, and can have the wrong sign where couplings compete.", "A coupling's neighbours are the number of such pairs that an atom of its first site has, on average.", "With the same couplings, quantum spins S would have mean-field and Curie–Weiss temperatures (S + 1)/S times as large as these classical ones.", "With a U the couplings and magnons may still be too strong. Classical spins order too low, which can hide that in the temperature.", "The remaining notes are on the crystal's structure and ground state.", "In our tests on oxides, the gap in r²SCAN with a U missed measured ones by 0.5 eV on average, and was about as often too wide as too narrow.", "r²SCAN+U can choose the wrong magnetic order, or give one to a crystal that really has none."], "structure": {"cell": {"a": 7.168, "b": 8.06, "c": 6.961, "beta": 117.42}, "sites": [["Mg", "4e", 0, 0.3148, 0.25], ["Cr", "4a", 0, 0, 0], ["P", "4e", 0, 0.6454, 0.25], ["O", "4e", 0, 0.0828, 0.25], ["O", "8f", 0.0284, 0.248, 0.5817], ["O", "8f", 0.183, 0.4799, 0.8602]], "relaxed_in": "r²SCAN+U (U = 1 eV on Cr)", "starting_structure": "a calculated one from the Alexandria database"}, "values": {"neel_temperature_K": 32, "mean_field_temperature_K": 95, "curie_weiss_temperature_K": -96, "model_keeps_the_order": true, "magnon_bandwidth_meV": 16, "fastest_magnon_speed_km_per_s": 8.2, "slowest_magnon_speed_km_per_s": 2.3, "mean_spins_with_what_they_induce_μB": {"Cr": 3.0}, "chief_couplings": [{"pair": "Cr–Cr", "distance_Å": 3.48, "neighbours": 2, "spins": "opposed", "J_meV": -11.7}, {"pair": "Cr–Cr", "distance_Å": 5.39, "neighbours": 2, "spins": "opposed", "J_meV": -0.42}, {"pair": "Cr–Cr", "distance_Å": 5.45, "neighbours": 4, "spins": "parallel", "J_meV": 0.1}, {"pair": "Cr–Cr", "distance_Å": 6.36, "neighbours": 2, "spins": "opposed", "J_meV": -0.2}, {"pair": "Cr–Cr", "distance_Å": 6.96, "neighbours": 2, "spins": "parallel", "J_meV": -0.26}]}, "ground_state": {"method": "r²SCAN+U", "program": "dft", "energy_above_hull_meV_per_atom": 104, "magnetic_order": "antiferromagnetic"}, "notes_on_the_results": {"notes": ["They are fitted to E = −Σ J e·e over pairs of unit vectors, so a positive J favours parallel spins. There are 7 couplings, out to 7.2 Å, which take in those of longer bonds. Of the couplings, 2 are too small to tell from none, and taken as none. The fit misses the energies by 0.04 meV per spin, where those energies span 25 meV per spin.", "All of one atom's couplings add up to: Cr +24.6 meV. In such a sum each counts as positive where it favours this order. In the model, parallel spins lie 25 meV per spin above this order, with the structure held.", "In the model this order is stable against every small turn, so no spiral, canting or other order lies lower."]}, "run_times": {"this_property": ["r²SCAN+U single point, 15 runs (spin-polarised): from 10 s (32 atoms, 36 k-points) to 18 s (32 atoms, 30 k-points) on 16 vCPUs (AMD EPYC), summing to 3.2 min.", "r²SCAN+U single point (16 atoms, 63 k-points, spin-polarised): 14 s on 4 vCPUs (AMD EPYC).", "UppASD, classical Heisenberg Monte Carlo temperature scan with the model's ground state and spin waves (4 spins and 24 couplings per cell, supercells of some thousands of spins): 34 s on 16 vCPUs (AMD EPYC).", "Together these used 61 vCPU-minutes."]}}